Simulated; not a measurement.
{"formula": "Li2PdO3", "space_group": "C2/m", "property": "relaxed structure and formation energy", "method": {"name": "r²SCAN", "program": "dft", "known_error": "On oxides and halides in our tests, it missed measured formation enthalpies by 0.07 eV per atom and volumes by 1% on average. Its competing phases and elements may have used any of our builds. Put on one zero, their energies agreed within 0.13 meV per atom in nine of ten, but about one magnetic run in fifty ended in another state."}, "notes": ["A learned potential took the relaxation's first steps, and DFT finished it. No distortion of lower symmetry was looked for, except any that an order of spins or orbitals brings, so the crystal may be unstable against one.", "The hull is built from a list of measured and predicted phases of these elements, in the same method. Most of those were relaxed by a learned potential and then loosely by DFT, which in a few left the potential's cell as it was.", "In our tests the cohesive energies of 22 transition metals missed by 0.4 eV per atom on average, and a compound carries its elements' errors in proportion.", "A label such as Li1 counts that element's sites, in the structure's order.", "The formation energy is relative to bcc Li, fcc Pd (ferromagnetic in r²SCAN, unlike the real metal; the moments lower that metal by about 10 meV per Pd atom) and O₂ molecules.", "Our list of phases has no other structure of this formula, so none was compared.", "The relaxed crystal is itself among the listed phases, one from the Materials Project.", "In our tests on compounds of Rh, Ir, Pd, Pt or Au with oxygen or a halogen, the gap in r²SCAN was typically 30 to 50% narrower than HSE06's, which may itself be too wide."], "structure": {"cell": {"a": 5.111, "b": 8.839, "c": 5.073, "beta": 109.66}, "sites": [["Li", "2a", 0, 0, 0], ["Li", "2d", 0, 0.5, 0.5], ["Li", "4g", 0, 0.3365, 0], ["Pd", "4h", 0, 0.1667, 0.5], ["O", "4i", 0.2314, 0, 0.7366], ["O", "8j", 0.2484, 0.1738, 0.2661]], "relaxed_in": "r²SCAN", "before_relaxation": {"source": "a calculated one from the Materials Project", "space_group": "C2/m", "cell": {"a": 5.104, "b": 8.833, "c": 5.059, "beta": 109.63}, "sites": [["Li", "2a", 0, 0, 0], ["Li", "2d", 0, 0.5, 0.5], ["Li", "4g", 0, 0.3365, 0], ["Pd", "4h", 0, 0.1667, 0.5], ["O", "4i", 0.2323, 0, 0.7376], ["O", "8j", 0.2485, 0.1735, 0.2648]]}}, "values": {"formation_energy_eV_per_atom": -1.443, "energy_above_hull_meV_per_atom": 0, "cohesive_energy_eV_per_atom": 4.07, "band_gap_eV": 1.85, "gap_is_direct": false, "least_direct_gap_eV": 1.99, "density_g_per_cm3": 5.18, "volume_Å3_per_atom": 8.99, "magnetic_order": "none", "dimensions_of_bonding": 3, "is_polar": false, "nearest_neighbours_Å": {"Pd–O": 2.01, "Li–O": 2.06}, "neighbours": {"Li1": "6 O (2 at 2.06 and 4 at 2.15 Å) [LiO₆ octahedron, angles 87 to 93°]", "Li2": "6 O (4 at 2.10 and 2 at 2.11 Å) [LiO₆ octahedron, angles 86 to 94°]", "Li3": "6 O (2 at 2.09, 2 at 2.13 and 2 at 2.16 Å) [LiO₆ octahedron, angles 86 to 94°]", "Pd": "6 O at 2.01 Å [PdO₆ octahedron, angles 85 to 92°]", "O1": "2 Pd at 2.01 Å and 4 Li (1 at 2.06, 1 at 2.11 and 2 at 2.13 Å)", "O2": "2 Pd at 2.01 Å and 4 Li at 2.09 to 2.16 Å"}, "shortest_distances_of_other_pairs_Å": {"Li–Li": 2.89, "Li–Pd": 2.93, "Pd–Pd": 2.95}, "lowest_mixture_of_other_formulas": [{"formula": "Li4Pd3O8", "space_group": "R-3m", "share_of_atoms": 0.5, "formation_energy_eV_per_atom": -1.217, "structure_is_from": "Alexandria"}, {"formula": "Li6Pd2O7", "space_group": "P-1", "share_of_atoms": 0.5, "formation_energy_eV_per_atom": -1.504, "structure_is_from": "OQMD"}], "energy_above_that_mixture_meV_per_atom": -82}, "measured": ["Measured: band gap 2.29 eV (UV-vis diffuse reflectance)."], "notes_on_the_results": {"notes": ["Through their 6 O, Li1 and Li3 each share edges with 8 Li and 4 Pd, and corners with 2 Li (Li–O–Li 175°) and 4 Pd. Through its 6 O, Li2 shares edges with 6 Li and 6 Pd, and corners with 6 Li (Li–O–Li 175°). Through its 6 O, Pd shares edges with 9 Li and 3 Pd, and corners with 6 Li.", "No moments survive from a start with parallel spins.", "The band gap is indirect, from the zone-boundary point k = (0, 1, 0) to a point near k = (0.15, 1, 0.38). The least direct gap lies at a point near k = (0.11, 1, 0.4). Here k is in the reciprocal axes of the conventional cell."]}, "run_times": {"relaxation_and_ground_state": ["The learned potential PET-MAD, first guess at the structure, which DFT may not use (12 atoms): 14 s on 4 vCPUs (Intel Xeon).", "r²SCAN single point (12 atoms, 100 k-points, spin-polarised): 21 s on 4 vCPUs (Intel Xeon Platinum 8124M).", "r²SCAN single point (12 atoms, 360 k-points): 27 s on 16 vCPUs (Intel Xeon).", "r²SCAN relaxation (12 atoms, 100 k-points, 5 steps): 6 s on 16 vCPUs (AMD EPYC).", "r²SCAN single point with band energies (12 atoms, 100 k-points, bands at 151 k-points): 8 s on 16 vCPUs (AMD EPYC).", "r²SCAN single point with band energies, 2 runs (12 atoms, 100 k-points): 8 s (bands at 28 k-points) and 13 s (bands at 10 k-points) on 4 vCPUs (Intel Xeon).", "r²SCAN single point with band energies (12 atoms, 100 k-points, bands at 27 k-points): 2 s on one H100 GPU.", "Together these used 15 vCPU-minutes and 2 s of an H100."]}}